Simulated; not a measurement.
{"formula": "Cu2InGaS4", "space_group": "I-4", "property": "spin–orbit splittings at the band edges", "method": {"name": "r²SCAN with spin–orbit coupling", "program": "dft", "known_error": "In our tests on 11 semiconductors with no atom heavier than tellurium, r²SCAN's split-off energies were typically 5% under the measured ones (in Carrier and Wei, arXiv:cond-mat/0403409), while its gaps are usually too narrow, and its spin splittings have had only one test against measurement (Sakano et al., arXiv:1205.3005)."}, "notes": ["The bands, and so the gap, were made self-consistent with spin–orbit coupling, with no atom moved.", "The remaining notes are on the crystal's structure and ground state.", "r²SCAN puts Cu's and Ag's filled d levels too high, so such a compound's gap is typically 0.6 to 1.1 eV too narrow, and can close."], "caution": "Some of these results are doubtful; see the notes after them.", "structure": {"cell": {"a": 5.416, "c": 10.839}, "sites": [["Cu", "2a", 0, 0, 0], ["Cu", "2c", 0, 0.5, 0.25], ["In", "2b", 0, 0, 0.5], ["Ga", "2d", 0, 0.5, 0.75], ["S", "8g", 0.2342, 0.2363, 0.8685]], "relaxed_in": "r²SCAN", "starting_structure": "a calculated one from the Open Quantum Materials Database"}, "values": {"r²SCAN_gap_without_the_coupling_eV": 0.79, "r²SCAN_gap_with_the_coupling_eV": 0.78, "valence_top_at": "Γ", "conduction_bottom_at": "Γ", "valence_split_off_energy_eV": 0.052, "valence_spin_splitting_meV": 0, "valence_spin_splitting_coefficient_α_eV_Å": 0.06, "conduction_spin_splitting_meV": 0, "conduction_spin_splitting_coefficient_α_eV_Å": "under 0.05"}, "ground_state": {"method": "r²SCAN", "program": "dft", "energy_above_hull_meV_per_atom": 4, "magnetic_order": "none"}, "notes_on_the_results": {"notes": ["r²SCAN's gap with the coupling, 0.78 eV, is well under HSE06's with spin–orbit coupling, 1.66, which can make the spin splittings many times too large.", "Without the coupling, the valence edge at Γ has three levels within 47 meV. With it, the second pair of levels there lies 58 meV lower than the first, and the third 78 meV lower. That fits one threefold level which the crystal field has split, with a split-off energy of 52 meV, though the levels' orbitals weren't examined. The coupling has the reverse of its sign in p orbitals, so papers often give this energy a minus sign.", "Without the coupling, the conduction edge isn't a threefold level that lies clear of the other bands, so it gets no split-off energy.", "Spins at the valence edge: the band's two branches lie within 1 meV of each other. Near Γ they part by 2αk, with a linear coefficient α of 0.06 eV Å across [0 0 1] and next to nothing along it. The spins turn the opposite way to k as k goes round the point, in Dresselhaus's pattern. Their component along any one axis makes up at most 50% of their squared length, with each direction of k weighted by its splitting squared.", "Spins at the conduction edge: the band's two branches lie within 1 meV of each other. Near Γ they have no splitting that is linear in k, or one with a coefficient under 0.05 eV Å."]}, "run_times": {"this_property": ["r²SCAN+SOC single point with band energies (8 atoms, 5×5×5 k-mesh, with a search for the band edges): 50 s on 16 vCPUs (AMD EPYC)."]}}